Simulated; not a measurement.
{"formula": "Ag2CdO4", "space_group": "I4_1/amd", "property": "Bader charges", "method": {"name": "r²SCAN, with Bader's analysis of the density", "program": "our DFT code", "known_error": "In our tests on over 100 crystals, our DFT code's and VASP's mean charges of an element differed by 0.01 e in the median, and by about 0.3 e at most, in perchlorates, where our DFT code's match a calculation with all the electrons."}, "notes": ["A Bader charge is not an oxidation state: in a salt it's usually smaller, and in an alloy it also counts how the atoms share the space.", "Our own script averages the atoms' charges, and gives any maximum of the density on a bond between two like atoms of a non-metal or metalloid to those atoms.", "The remaining notes are on the crystal's structure and ground state.", "The gap of an oxide of Zn, Cd, In or tetravalent Sn in r²SCAN is often half the real one."], "structure": {"origin_choice": 2, "cell": {"a": 5.91, "c": 11.531}, "sites": [["Ag", "8c", 0, 0, 0], ["Cd", "4b", 0, 0.25, 0.375], ["O", "16h", 0, 0.02, 0.7554]], "relaxed_in": "r²SCAN", "starting_structure": "a calculated one from the Materials Project"}, "values": {"mean_charges_e": {"Ag": 1.21, "Cd": 1.32, "O": -0.93}, "mean_basin_volumes_Å3": {"Ag": 14.3, "Cd": 17.9, "O": 13.5}}, "ground_state": {"method": "r²SCAN", "program": "our DFT code", "energy_above_hull_meV_per_atom": 117, "magnetic_order": "none"}, "notes_on_the_results": {"notes": ["The remaining notes are on the crystal's structure and ground state.", "The crystal lies 117 meV per atom above another structure of this formula, one built by analogy with a form of Cu₂CdO₄, in space group I4_1/a."]}, "run_times": {"this_property": ["Our DFT code, r²SCAN single point with Bader charges (14 atoms, 200 k-points): 17 s on 4 vCPUs (AMD EPYC)."]}}